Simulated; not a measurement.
{"formula": "MgHgSn2As4", "space_group": "I-4", "property": "point defect", "of": {"defect": "Li on Mg's site"}, "method": {"name": "DD-RSH-CAM supercell at one k-point, with the atoms held where r²SCAN+rVV10 left them after a search in PBEsol, and corrected for its size", "program": "VASP 6.6.1, with our DFT code for the band gap and the permittivities, and pydefect 0.10.1 for the correction", "known_error": "Four deep acceptors' levels were 0.4 to 1.2 eV deeper than measured."}, "notes": ["Those differ slightly, which adds to the error of any difference between the runs, and can by itself fail a check.", "Charges from +1 to −1 were calculated, in a supercell of 48 atoms whose images lie 11.3 Å apart. There, at one mean-value k-point, away from Γ, VASP relaxed eight defect structures with PBEsol, and then, with r²SCAN+rVV10, the best at each charge that the defect held. A relaxation stops, often at its first step in the second functional, once it is predicted to gain under 4 meV more in the first or 8 meV in the second, and that gain is counted. One that runs out of steps may have up to 50 meV left. The size correction (after Kumagai and Oba) uses a static permittivity of 15.8 to 17.1 by axis, from our DFT code's perturbation theory with r²SCAN. That functional gives this crystal a direct gap of only 0.19 eV, so the permittivity is a rough one, from a coarse k-mesh that avoids the points of high symmetry.", "Only the nearest neighbours are listed, so longer bonds may be left out.", "A shallow level's depth isn't the hybrid's own, since the model takes its mass and permittivity from the study in r²SCAN.", "The remaining notes are on the crystal's structure and ground state.", "The ground state's two gaps alone don't show whether spin–orbit coupling has inverted the bands."], "caution": "Some of these results are doubtful; see the notes after them.", "values": {"host_band_gap_eV": 0.51, "stable_charges": [0, -1], "transition_levels": [{"charges": "0/-1", "above_valence_band_eV": 0.01, "below_conduction_band_eV": 0.49, "kind": "shallow acceptor"}]}, "structure": {"cell": {"a": 6.095, "c": 11.921}, "sites": [["Mg", "2a", 0, 0, 0], ["Hg", "2c", 0, 0.5, 0.25], ["Sn", "2b", 0, 0, 0.5], ["Sn", "2d", 0, 0.5, 0.75], ["As", "8g", 0.2467, 0.2518, 0.8766]], "relaxed_in": "r²SCAN+rVV10", "starting_structure": "a calculated one from the Open Quantum Materials Database"}, "ground_state": {"method": "r²SCAN+rVV10", "program": "our DFT code", "energy_above_hull_meV_per_atom": 13, "magnetic_order": "none"}, "notes_on_the_results": {"notes": ["VASP then ran DD-RSH-CAM on two of the defect's structures and on the perfect cell, with the atoms held. Those are the states that were stable in r²SCAN or might become so, and the hybrid hasn't tested any other charge. The valence-band top is the perfect cell's highest level, moved by r²SCAN's step from its k-point to the true top, and the gap of 0.5 eV is DD-RSH-CAM's by our DFT code. These values leave out spin–orbit coupling, which narrows the ground state's gap by 0.09 eV. DD-RSH-CAM's share of exact exchange falls from 100% at short range to 7% at long range, which is the inverse of the crystal's electronic permittivity, and is half way between at 0.4 Å.", "As the Fermi level rises through the gap, the defect's charge goes from 0 to −1. (0/−1) is shallow: no deeper state of its hole was found, and a hydrogen-like model with a calculated band mass of 0.29 free-electron masses binds it by roughly 0.014 eV. No positive state was found to be stable in the gap.", "Counting from the valence-band top, the study from r²SCAN+rVV10's energies, in HSE06's gap of 0.5 eV, has (0/−1) shallow, about 0.014 eV from the valence-band top by a hydrogen-like model.", "At a charge of −1, it has 4 As at 2.48 Å, where Mg had 4 As at 2.60 Å.", "In DD-RSH-CAM some of the charge is in a band at a charge of 0, so that state is left out.", "These further numbers aren't settled. A state at a charge of 0 isn't counted, since some of the charge is in a band. If it is counted, then by DD-RSH-CAM's own states, at 0 and −1, (0/−1) lies 0.11 eV above the valence-band top. The energy of so spread a hole depends on the cell. At its one k-point, the perfect crystal's highest filled level lies 0.17 eV below the valence-band top, and the hole gains up to 0.12 eV by exchange with itself.", "The remaining notes are on the crystal's structure and ground state.", "In r²SCAN+rVV10, a gap as narrow as this crystal's is often half the real one, or less."]}, "run_times": {"this_property": ["Our DFT code, r²SCAN DFPT permittivity and Born charges with their ground state (8 atoms, 200 k-points, 8×8×8 k-mesh for the density and further k-points of its own for the field's response): 3.6 min on 16 vCPUs (Intel Xeon).", "Our DFT code, RPA@r²SCAN dielectric matrix at one q-point with its ground state (8 atoms, 4 k-points, 924 empty bands, 150 eV screening cutoff): 23 s on 16 vCPUs (AMD EPYC).", "Our DFT code, DD-RSH-CAM single point (8 atoms, 75 k-points): 67 s on 16 vCPUs (AMD EPYC).", "Our DFT code, DD-RSH-CAM's screened stand-in single point with band energies (8 atoms, 75 k-points, bands at 3 k-points): 97 s on 16 vCPUs (AMD EPYC).", "Our DFT code, r²SCAN single point, 2 runs (8 atoms): 10 s (4×4×4 k-mesh) and 21 s (200 k-points) on 4 vCPUs (Intel Xeon Platinum 8259CL).", "Our DFT code, r²SCAN single point with band energies, 3 runs (8 atoms, 5×5×5 k-mesh): from 15 s (bands at 3 k-points) to 30 s (bands at 97 k-points) on 4 vCPUs (Intel Xeon), summing to 62 s.", "Our DFT code, HSE06 single point (8 atoms, 75 k-points): 71 s on 16 vCPUs (AMD EPYC).", "Our DFT code, HSE06 single point with band energies (8 atoms, 75 k-points, bands at 3 k-points): 2.0 min on 16 vCPUs (AMD EPYC).", "Our DFT code, r²SCAN single point with band energies (8 atoms, 75 k-points, bands at 4 k-points): 12 s on 4 vCPUs (AMD EPYC).", "Our DFT code, r²SCAN DFPT permittivity and Born charges with their ground state (8 atoms, 4×4×4 k-mesh): 3.4 min on 16 vCPUs (AMD EPYC).", "Our DFT code, r²SCAN DFPT Γ-point phonons with their ground state (8 atoms, 4×4×4 k-mesh): 11 min on 16 vCPUs (AMD EPYC).", "pydefect, finite-size charge corrections, 8 runs: 2 to 3 s each on 4 vCPUs, summing to 22 s.", "Its runs, timed or not, include those on the perfect crystal, and the semilocal search for the defect's structures."]}}